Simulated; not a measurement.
{"formula": "PbMg2Cl6", "space_group": "P-31m", "property": "spin–orbit splittings at the band edges", "method": {"name": "r²SCAN with spin–orbit coupling", "program": "dft", "known_error": "In our tests on 11 semiconductors with no atom heavier than tellurium, r²SCAN's split-off energies were typically 5% under the measured ones (in Carrier and Wei, arXiv:cond-mat/0403409), while its gaps are usually too narrow, and its spin splittings have had only one test against measurement (Sakano et al., arXiv:1205.3005)."}, "notes": ["The bands, and so the gap, were made self-consistent with spin–orbit coupling, with no atom moved.", "The crystal has an inversion, which with time reversal keeps every level twofold, so no band's spins are split.", "The remaining notes are on the crystal's structure and ground state.", "Without spin–orbit coupling, the gap in r²SCAN+rVV10 of a halide of Tl or Pb is typically about 10% too narrow.", "With spin–orbit coupling a gap in r²SCAN+rVV10 is usually too narrow, so it needn't be nearer the real one than the gap without."], "structure": {"cell": {"a": 6.466, "c": 6.155}, "sites": [["Pb", "1a", 0, 0, 0], ["Mg", "2d", "1/3", "2/3", 0.5], ["Cl", "6k", 0.3659, 0, 0.2706]], "relaxed_in": "r²SCAN+rVV10", "starting_structure": "a calculated one from the Alexandria database"}, "values": {"r²SCAN_gap_without_the_coupling_eV": 4.73, "r²SCAN_gap_with_the_coupling_eV": 3.68, "valence_top_at": "A", "conduction_bottom_at": "A", "valence_spin_splitting_meV": 0, "valence_spin_splitting_coefficient_α_eV_Å": 0, "conduction_spin_splitting_meV": 0, "conduction_spin_splitting_coefficient_α_eV_Å": 0}, "ground_state": {"method": "r²SCAN+rVV10", "program": "dft", "energy_above_hull_meV_per_atom": 23, "magnetic_order": "none"}, "notes_on_the_results": {"notes": ["Without the coupling, neither edge is a threefold level that lies clear of the other bands, so no split-off energy is given."]}, "run_times": {"this_property": ["r²SCAN single point, 2 runs (9 atoms): 5 s (4×4×4 k-mesh) and 13 s (6×6×6 k-mesh) on 4 vCPUs.", "r²SCAN single point with band energies, 3 runs (9 atoms, 4×4×4 k-mesh): from 4 s (bands at 12 k-points) to 16 s (bands at 52 k-points) on 4 vCPUs, summing to 27 s.", "r²SCAN+SOC single point with band energies (9 atoms, 4×4×4 k-mesh, with a search for the band edges over many further k-points): 6 s on 16 vCPUs (AMD EPYC).", "Together these used 4.6 vCPU-minutes."]}}